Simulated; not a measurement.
{"formula": "SrSnP", "space_group": "P4/nmm", "property": "surface energy and work function", "of": {"face": "(0 0 1)", "termination": "SrP, with Sn at 2.48 Å beneath it as cut"}, "method": {"name": "r²SCAN+rVV10 on a slab", "program": "dft", "known_error": "In our r²SCAN tests, work functions were 0.2 eV too low on average and up to 0.7 (37 faces of 16 crystals), and five elements' mean surface energies within 21% of measurement; compounds' are untested."}, "notes": ["The surface stress is rough: in our test on one face of a metal, it went from 0.8 to 1.9 N/m with the mesh and the thickness.", "The cut breaks 10.5 Sr–P (3.05 Å) bonds per nm², for the two new faces together.", "The slab is bare and stoichiometric. A learned potential (PET-OMat) chose its cut and starting positions, from which r²SCAN+rVV10 relaxed it. A reconstruction may have been missed, and no other thickness was tried.", "The values leave out spin–orbit coupling."], "values": {"surface_energy_J_per_m2": 0.51, "work_function_eV": 3.1, "tensile_surface_stress_averaged_over_directions_N_per_m": 0.7, "outer_atoms_move_out_from_slab_middle_A": {"P": 0.06, "Sr": -0.11}}, "structure": {"origin_choice": 2, "cell": {"a": 4.356, "c": 8.938}, "sites": [["Sr", "2c", 0.25, 0.25, 0.1675], ["Sn", "2c", 0.25, 0.25, 0.5517], ["P", "2c", 0.25, 0.25, 0.8264]], "relaxed_in": "r²SCAN+rVV10", "starting_structure": "a calculated one from the Materials Project", "slab": {"atoms": 12, "thickness_A": 17.9, "surface_cell": {"a": 4.36, "b": 4.36, "gamma": 90.0}}}, "ground_state": {"method": "r²SCAN+rVV10", "program": "dft", "energy_above_hull_meV_per_atom": 0, "magnetic_order": "none"}, "run_times": {"this_property": ["The learned potential PET-OMat, first guess at the structure, which DFT may not use (6 atoms): 9 s on 4 vCPUs (Intel Xeon).", "The learned potential PET-OMat, screening and relaxations of candidate slabs, 3 runs (at most 112 atoms): from 38 s (1 face) to 1.9 min (14 faces) on 16 vCPUs (Intel Xeon), summing to 3.4 min.", "r²SCAN+rVV10 relaxation in a fixed cell, 4 runs (cell with vacuum): from 10 s (12 atoms, 81 k-points, 4 steps) to 2.0 min (48 atoms, 25 k-points, 4 steps) on 16 vCPUs (AMD EPYC), summing to 3.6 min.", "r²SCAN+rVV10 single point, 8 runs: from 10 s (6 atoms, 1,352 k-points) to 2.7 min (48 atoms, 49 k-points, cell with vacuum) on 16 vCPUs (AMD EPYC), summing to 5.3 min.", "Together these used 3.3 vCPU-hours.", "These runs were for 4 cuts of its faces together."]}}